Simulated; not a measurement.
{"formula": "Ta2WFe", "space_group": "Fm-3m", "property": "magnetic ordering temperature, exchange couplings and magnons", "method": {"name": "r²SCAN linear response, with a classical Monte Carlo", "program": "The DFT code and UppASD 6.0.2"}, "notes": ["The spins are turned slightly, with all the electrons free to relax, and the energy is mapped on E = −Σ J e·e over pairs of unit vectors, so a positive J favours parallel spins.", "The model leaves out anisotropy, which can hold a collinear order against a small gain.", "The Curie–Weiss temperature is much rougher than an ordering temperature, and can have the wrong sign where couplings compete.", "A coupling's neighbours are the number of such pairs that an atom of its first site has, on average.", "The values leave out spin–orbit coupling.", "The remaining notes are on the crystal's structure and ground state.", "r²SCAN puts the magnetic metals Cr, Fe and Co too low in energy beside many of their compounds, so one that has been made can seem unstable, most of all where that element is among its competing phases.", "r²SCAN can give a metal moments that are too large, or that the real one lacks, and can choose the wrong order."], "caution": "Some of these results are doubtful; see the notes after them.", "values": {"neel_temperature_K": null, "mean_field_temperature_K": null, "curie_weiss_temperature_K": 390, "model_keeps_the_order": false, "magnon_bandwidth_meV": null, "mean_spins_by_hirshfeld_partitioning_μB": {"Fe": 1.6}, "chief_couplings": [{"pair": "Fe–Fe", "distance_Å": 4.46, "neighbours": 12, "spins": "67% opposed", "J_meV": -3.7}, {"pair": "Fe–Fe", "distance_Å": 6.3, "neighbours": 2, "spins": "parallel", "J_meV": 18.9}, {"pair": "Fe–Fe", "distance_Å": 6.3, "neighbours": 4, "spins": "parallel", "J_meV": 13.9}, {"pair": "Fe–Fe", "distance_Å": 7.72, "neighbours": 16, "spins": "opposed", "J_meV": 1.2}, {"pair": "Fe–Fe", "distance_Å": 7.72, "neighbours": 8, "spins": "parallel", "J_meV": 0.1}, {"pair": "Fe–Fe", "distance_Å": 8.91, "neighbours": 4, "spins": "parallel", "J_meV": -2.0}, {"pair": "Fe–Fe", "distance_Å": 8.91, "neighbours": 8, "spins": "parallel", "J_meV": 0.2}, {"pair": "Fe–Fe", "distance_Å": 9.96, "neighbours": 8, "spins": "parallel", "J_meV": 0.8}, {"pair": "Fe–Fe", "distance_Å": 9.96, "neighbours": 8, "spins": "opposed", "J_meV": 0.5}, {"pair": "Fe–Fe", "distance_Å": 9.96, "neighbours": 8, "spins": "opposed", "J_meV": -0.2}, {"pair": "Fe–Fe", "distance_Å": 11.79, "neighbours": 32, "spins": "half opposed", "J_meV": 0.18}, {"pair": "Fe–Fe", "distance_Å": 11.79, "neighbours": 16, "spins": "opposed", "J_meV": 0.04}]}, "structure": {"cell": {"a": 6.302}, "sites": [["Ta", "8c", 0.25, 0.25, 0.25], ["W", "4a", 0, 0, 0], ["Fe", "4b", 0.5, 0.5, 0.5]], "relaxed_in": "r²SCAN", "starting_structure": "a calculated one from the Alexandria database"}, "ground_state": {"method": "r²SCAN", "program": "dft", "energy_above_hull_meV_per_atom": 87, "magnetic_order": "antiferromagnetic", "kind_of_order_is_decided_in_this_method": false}, "notes_on_the_results": {"notes": ["In this calculation it is a metal. The spins of Fe are given the atoms' own moments, by Hirshfeld's partitioning, since the DFT code's figure for the moment that turns with each is much smaller, or of the other sign. The magnons depend on that choice, and are rough.", "All of one atom's couplings add up to: Fe +92.5 meV. In such a sum each counts as positive where it favours this order. The model fades them out between 12 and 24 Å, and each sum is of the faded ones, though the chief couplings are given whole. Pairs that the crystal's symmetry relates have different couplings in this order, which no Heisenberg model on a rigid lattice would give. The couplings are therefore averaged, and then add up to: Fe +90.4 meV. In the model, parallel spins lie 5.2 meV per spin below this order, with the structure held.", "Cooled in UppASD, the model ends in another collinear order, 5.2 meV per spin below this order. That gain is 10.2% of the cooled state's energy. In that state the Fe–Fe pairs at 4.46 Å that are opposed in this order have a mean cosine of +1.00, and the Fe–Fe pairs at 7.72 Å that are opposed in this order have a mean cosine of +1.00. That is for the averaged couplings. With those that were calculated, a small turn lowers this order's energy.", "In a classical Monte Carlo (UppASD) the cooled state orders at 306 K, against 390 K in mean field. Since that state isn't the collinear order that was calculated, neither of its temperatures is given as a value. Couplings from small turns may not hold so far from the calculated order, so they suggest only that turning some spins would lower it.", "The response is on a k-mesh of 864 points, with a smearing of 0.1 eV.", "A metal's distant couplings converge slowly. In our test on 142 metals of up to 16 atoms, by the force theorem, a k-mesh 1.5 times as fine, with the couplings faded out by 36 Å, changed the mean-field temperature by a median 1%. It changed those stiffnesses and magnon speeds that we would give as values by a median 3%, and one in ten by over 14%, and it reversed the order's stability against small turns in 9 of the metals.", "The remaining notes are on the crystal's structure and ground state.", "The magnetic order is undecided, since the lowest states are too close to rank with confidence."]}, "run_times": {"this_property": ["r²SCAN single point (8 atoms, 108 k-points, spin-polarised, light settings): 9 s on 4 vCPUs (Intel Xeon).", "r²SCAN single point with exchange couplings (8 atoms, 864 k-points, spin-polarised): 15 min on 8 vCPUs (Intel Xeon).", "UppASD, classical Heisenberg Monte Carlo temperature scan with the model's ground state (2 spins and 950 couplings per cell, supercells of some thousands of spins): 11 min on 2 vCPUs (AMD EPYC).", "Together these used 2.4 vCPU-hours."]}}